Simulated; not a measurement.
{"formula": "Na2Se", "space_group": "Fm-3m", "property": "the gap in a hybrid whose exact exchange follows the crystal's screening at every distance", "method": {"name": "a range-separated dielectric-dependent hybrid, starting from the crystal as relaxed in r²SCAN+rVV10", "program": "dft", "run_in": "DD-RSH-CAM with spin–orbit coupling", "in_general": "DD-RSH-CAM (Chen et al., 2018, Phys. Rev. Materials 2, 073803) has full exact exchange at short range, and at long range a share 1/ε∞, by r²SCAN. Elements beyond Ni bring spin–orbit coupling, except beside some lanthanides. Zero-point motion is omitted. On 37 semiconductors without O or Cu, at measured cells, its mean error was 0.16 eV, and plain HSE06's 0.22. Many oxides' gaps are 0.5 to 1 eV too wide. The DFT code gives the permittivity, the screening and the levels. Our own scripts fit the range, and find the band edges, taking levels between the k-mesh's points from a like hybrid of shorter range."}, "notes": ["The share at long range is the inverse of the electronic permittivity, which by perturbation theory in r²SCAN is 3.52."], "structure": {"cell": {"a": 6.751}, "sites": [["Na", "8c", 0.25, 0.25, 0.25], ["Se", "4a", 0, 0, 0]], "relaxed_in": "r²SCAN+rVV10", "starting_structure": "a measured one from the Crystallography Open Database"}, "values": {"band_gap_by_DD-RSH-CAM_in_eV": 4.17, "excess_of_the_least_direct_gap_over_the_band_gap_by_DD-RSH-CAM_in_eV": 0, "electronic_permittivity_by_r²SCAN": 3.52, "inverse_range_of_the_screening_in_Å⁻¹": 1.05}, "notes_on_the_results": {"notes": ["The DFT code calculated the crystal as relaxed in r²SCAN+rVV10, with no atom moved, and made its orbitals self-consistent in the dielectric-dependent hybrid DD-RSH-CAM. Here its share of exact exchange falls from 100% at short range to 28.4% at long range, and the rest is PBE's. The share is half way down when two electrons are 0.45 Å apart.", "The inverse range, μ = 1.05 Å⁻¹, is fitted to the screening, as calculated at 330 wavevectors in the random-phase approximation on r²SCAN's bands.", "Band gap in DD-RSH-CAM, with spin–orbit coupling: 4.17 eV, direct, at Γ. Without the coupling the band gap is 4.29 eV."]}, "run_times": {"this_calculation": ["r²SCAN DFPT permittivity and Born charges with their ground state (3 atoms, 6×6×6 k-mesh, 6×6×6 k-mesh for the field's response in a reduced basis): 29 s on 4 vCPUs (Intel Xeon).", "RPA@r²SCAN dielectric matrix at one q-point with its ground state (3 atoms, 2×2×2 k-mesh, 690 empty bands, 150 eV screening cutoff): 4 s on 4 vCPUs (AMD EPYC).", "DD-RSH-CAM single point (3 atoms, 5×5×5 k-mesh): 7 s on 16 vCPUs (AMD EPYC).", "DD-RSH-CAM's screened stand-in single point with band energies (3 atoms, 5×5×5 k-mesh, bands at 2 k-points): 8 s on 16 vCPUs (AMD EPYC).", "r²SCAN+SOC single point with band energies (3 atoms, 4×4×4 k-mesh, with a search for the band edges over many further k-points): 12 s on 4 vCPUs (Intel Xeon).", "DD-RSH-CAM+SOC single point (3 atoms, 5×5×5 k-mesh): 16 s on 16 vCPUs (AMD EPYC).", "Together these used 11 vCPU-minutes."]}}